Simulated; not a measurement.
{"formula": "Ba2PtIn3", "space_group": "Cm", "property": "Bader charges", "method": {"name": "r²SCAN, with Bader's analysis of the density", "program": "our DFT code", "known_error": "In our tests on over 100 crystals, our DFT code's and VASP's mean charges of an element differed by 0.01 e in the median, and by about 0.3 e at most, in perchlorates, where our DFT code's match a calculation with all the electrons."}, "notes": ["Sites are numbered by element in the order of the structure's list, and are given only where an element's atoms differ by 0.05 e or more.", "A Bader charge is not an oxidation state: in a salt it's usually smaller, and in an alloy it also counts how the atoms share the space.", "Our own script averages the atoms' charges, and gives any maximum of the density on a bond between two like atoms of a non-metal or metalloid to those atoms.", "Electrons between the atoms, as in an electride, count as an atom's unless the density has a maximum there.", "The values leave out spin–orbit coupling."], "values": {"mean_charges_e": {"Ba": 1.21, "Pt": -1.41, "In": -0.34}, "charges_of_unlike_sites_e": {"In1": -0.37, "In2": -0.53, "In3": -0.12}, "mean_basin_volumes_Å3": {"Ba": 29.3, "Pt": 32.5, "In": 31.0}}, "structure": {"cell": {"a": 12.272, "b": 4.788, "c": 8.143, "beta": 129.67}, "sites": [["Ba", "2a", 0, 0, 0], ["Ba", "2a", 0.1339, 0, 0.6029], ["Pt", "2a", 0.4187, 0, 0.5982], ["In", "2a", 0.3734, 0, 0.2147], ["In", "2a", 0.6967, 0, 0.9818], ["In", "2a", 0.7731, 0, 0.4144]], "relaxed_in": "r²SCAN", "starting_structure": "a calculated one from the Alexandria database"}, "ground_state": {"method": "r²SCAN", "program": "our DFT code", "energy_above_hull_meV_per_atom": 48, "magnetic_order": "none"}, "run_times": {"this_property": ["Our DFT code, r²SCAN single point with Bader charges (6 atoms, 480 k-points): 46 s on 4 vCPUs (AMD EPYC)."]}}